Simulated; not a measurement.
{"series": "A free film of monoclinic (P2₁/c) Hf0.5Zr0.5O2 with (010) faces, 6 layers of cations thick, at its crystal's own lattice, with n × (O replaced by NH) on each face of the cell", "what_changes": "the number n", "about": "These values are gathered from the members' own records, and the series may have further members that aren't given here. A pair of members is compared in the methods that have both. The methods disagree on it if two put it in opposite orders, each by more than any stated margin, and it's otherwise too close to tell if one is within that margin. Signs are counted likewise. A percentage is null where the mean size is within the margin. Agreement between methods doesn't show that they're right.", "quantities": [{"quantity": "the mean surface energy of its two faces, against free NH3 and H2O at 0 K, in J/m²", "methods_and_checks": ["Single points, in VASP unless another code is named, on r²SCAN+rVV10 structures that the learned potential PET-MAD searched, at 0 K with static nuclei. One-shot HSE06 is HSE06's energy and levels on r²SCAN+rVV10's orbitals, without self-consistency. It hasn't been checked against measurements. A search with twice the effort, from another seed, found a lower form, by over 0.02 J/m², in 3 of 34 films with an ending or moved ions that keep their phase. The largest gain was 0.09 J/m², or 8% of their mean surface energy. The records give the forms so found, but a film with no such start may have missed as much."], "members": [{"member": "n = 1", "r²SCAN+rVV10": 2.366, "r²SCAN": 2.165, "PBEsol": 2.048, "LDA": 2.281, "one-shot HSE06": 2.015, "HSE06": 2.014}, {"member": "n = 2", "r²SCAN+rVV10": 2.965, "r²SCAN": 2.791, "PBEsol": 2.551, "LDA": 2.774, "one-shot HSE06": 2.557, "HSE06": 2.556}], "agreement": {"margin": 0.02, "all methods": {"on_each_member's_sign": {"agree": 2, "disagree": 0}, "on_each_pair's_order": {"agree": 1, "disagree": 0}}, "r²SCAN against r²SCAN+rVV10": {"on_each_member's_sign": {"agree": 2, "disagree": 0}, "on_each_pair's_order": {"agree": 1, "disagree": 0}, "mean_difference": -0.188, "mean_absolute_difference_as_percent_of_the_mean_size": 7.0, "mean_absolute_difference_in_changes_between_members_as_percent_of_their_mean_size": 4.5}, "PBEsol against r²SCAN+rVV10": {"on_each_member's_sign": {"agree": 2, "disagree": 0}, "on_each_pair's_order": {"agree": 1, "disagree": 0}, "mean_difference": -0.366, "mean_absolute_difference_as_percent_of_the_mean_size": 13.7, "mean_absolute_difference_in_changes_between_members_as_percent_of_their_mean_size": 16.0}, "LDA against r²SCAN+rVV10": {"on_each_member's_sign": {"agree": 2, "disagree": 0}, "on_each_pair's_order": {"agree": 1, "disagree": 0}, "mean_difference": -0.138, "mean_absolute_difference_as_percent_of_the_mean_size": 5.2, "mean_absolute_difference_in_changes_between_members_as_percent_of_their_mean_size": 17.7}, "one-shot HSE06 against r²SCAN+rVV10": {"on_each_member's_sign": {"agree": 2, "disagree": 0}, "on_each_pair's_order": {"agree": 1, "disagree": 0}, "mean_difference": -0.379, "mean_absolute_difference_as_percent_of_the_mean_size": 14.2, "mean_absolute_difference_in_changes_between_members_as_percent_of_their_mean_size": 9.5}, "HSE06 against r²SCAN+rVV10": {"on_each_member's_sign": {"agree": 2, "disagree": 0}, "on_each_pair's_order": {"agree": 1, "disagree": 0}, "mean_difference": -0.381, "mean_absolute_difference_as_percent_of_the_mean_size": 14.3, "mean_absolute_difference_in_changes_between_members_as_percent_of_their_mean_size": 9.5}}}, {"quantity": "the film's energy over the compound's usual crystal, against free NH3 and H2O at 0 K, in meV per cation", "methods_and_checks": ["Single points, in VASP unless another code is named, on r²SCAN+rVV10 structures that the learned potential PET-MAD searched, at 0 K with static nuclei. One-shot HSE06 is HSE06's energy and levels on r²SCAN+rVV10's orbitals, without self-consistency. It hasn't been checked against measurements. A search with twice the effort, from another seed, found a lower form, by over 0.02 J/m², in 3 of 34 films with an ending or moved ions that keep their phase. The largest gain was 0.09 J/m², or 8% of their mean surface energy. The records give the forms so found, but a film with no such start may have missed as much."], "members": [{"member": "n = 1", "r²SCAN+rVV10": 653.7, "r²SCAN": 598.2, "PBEsol": 565.8, "LDA": 630.3, "one-shot HSE06": 556.6, "HSE06": 556.5}, {"member": "n = 2", "r²SCAN+rVV10": 819.3, "r²SCAN": 771.3, "PBEsol": 704.8, "LDA": 766.6, "one-shot HSE06": 706.6, "HSE06": 706.3}], "agreement": {"margin": 3.0, "all methods": {"on_each_member's_sign": {"agree": 2, "disagree": 0}, "on_each_pair's_order": {"agree": 1, "disagree": 0}}, "r²SCAN against r²SCAN+rVV10": {"on_each_member's_sign": {"agree": 2, "disagree": 0}, "on_each_pair's_order": {"agree": 1, "disagree": 0}, "mean_difference": -51.8, "mean_absolute_difference_as_percent_of_the_mean_size": 7.0, "mean_absolute_difference_in_changes_between_members_as_percent_of_their_mean_size": 4.5}, "PBEsol against r²SCAN+rVV10": {"on_each_member's_sign": {"agree": 2, "disagree": 0}, "on_each_pair's_order": {"agree": 1, "disagree": 0}, "mean_difference": -101.0, "mean_absolute_difference_as_percent_of_the_mean_size": 13.7, "mean_absolute_difference_in_changes_between_members_as_percent_of_their_mean_size": 16.1}, "LDA against r²SCAN+rVV10": {"on_each_member's_sign": {"agree": 2, "disagree": 0}, "on_each_pair's_order": {"agree": 1, "disagree": 0}, "mean_difference": -38.1, "mean_absolute_difference_as_percent_of_the_mean_size": 5.2, "mean_absolute_difference_in_changes_between_members_as_percent_of_their_mean_size": 17.7}, "one-shot HSE06 against r²SCAN+rVV10": {"on_each_member's_sign": {"agree": 2, "disagree": 0}, "on_each_pair's_order": {"agree": 1, "disagree": 0}, "mean_difference": -105.0, "mean_absolute_difference_as_percent_of_the_mean_size": 14.2, "mean_absolute_difference_in_changes_between_members_as_percent_of_their_mean_size": 9.4}, "HSE06 against r²SCAN+rVV10": {"on_each_member's_sign": {"agree": 2, "disagree": 0}, "on_each_pair's_order": {"agree": 1, "disagree": 0}, "mean_difference": -105.0, "mean_absolute_difference_as_percent_of_the_mean_size": 14.3, "mean_absolute_difference_in_changes_between_members_as_percent_of_their_mean_size": 9.5}}}, {"quantity": "the film's gap, in eV", "methods_and_checks": ["Single points, in VASP unless another code is named, on r²SCAN+rVV10 structures that the learned potential PET-MAD searched, at 0 K with static nuclei. One-shot HSE06 is HSE06's energy and levels on r²SCAN+rVV10's orbitals, without self-consistency. The crystals' ionisation energies in HSE06, one-shot or self-consistent, against 9 from photoemission on oxides and GaN: 7% off on average (our mark is 10%), and 3 are too large in size; the changes between them are 71% off (mark 50%), and 24 of 27 go the right way. This missed our marks. A search with twice the effort, from another seed, found a lower form, by over 0.02 J/m², in 3 of 34 films with an ending or moved ions that keep their phase. The largest gain was 0.09 J/m², or 8% of their mean surface energy. The records give the forms so found, but a film with no such start may have missed as much. With hydrogen on the faces, the levels depend on which of several nearly tied arrangements is lowest. In 33 of our first 94 watered films with several forms, those within 0.1 eV of each other differed by over 0.5 eV in the vacuum's step, and by up to 1.9 eV, or 30% of an ionisation energy. One-shot gaps are wider than self-consistent ones by 10% in TiO2, 32% in CeO2, and within 5% of them in our other compounds that had both."], "members": [{"member": "n = 1", "r²SCAN+rVV10": 3.47, "one-shot HSE06": 4.49, "HSE06": 4.41}, {"member": "n = 2", "r²SCAN+rVV10": 3.86, "one-shot HSE06": 4.91, "HSE06": 4.85}], "agreement": {"margin": 0.05, "all methods": {"on_each_member's_sign": {"agree": 2, "disagree": 0}, "on_each_pair's_order": {"agree": 1, "disagree": 0}}, "one-shot HSE06 against r²SCAN+rVV10": {"on_each_member's_sign": {"agree": 2, "disagree": 0}, "on_each_pair's_order": {"agree": 1, "disagree": 0}, "mean_difference": 1.04, "mean_absolute_difference_as_percent_of_the_mean_size": 28.2, "mean_absolute_difference_in_changes_between_members_as_percent_of_their_mean_size": 7.7}, "HSE06 against r²SCAN+rVV10": {"on_each_member's_sign": {"agree": 2, "disagree": 0}, "on_each_pair's_order": {"agree": 1, "disagree": 0}, "mean_difference": 0.965, "mean_absolute_difference_as_percent_of_the_mean_size": 26.3, "mean_absolute_difference_in_changes_between_members_as_percent_of_their_mean_size": 12.8}}}, {"quantity": "the crystal's ionisation energy through the film's faces, as their mean, in eV", "methods_and_checks": ["Single points, in VASP unless another code is named, on r²SCAN+rVV10 structures that the learned potential PET-MAD searched, at 0 K with static nuclei. One-shot HSE06 is HSE06's energy and levels on r²SCAN+rVV10's orbitals, without self-consistency. The crystals' ionisation energies in HSE06, one-shot or self-consistent, against 9 from photoemission on oxides and GaN: 7% off on average (our mark is 10%), and 3 are too large in size; the changes between them are 71% off (mark 50%), and 24 of 27 go the right way. This missed our marks. A search with twice the effort, from another seed, found a lower form, by over 0.02 J/m², in 3 of 34 films with an ending or moved ions that keep their phase. The largest gain was 0.09 J/m², or 8% of their mean surface energy. The records give the forms so found, but a film with no such start may have missed as much. With hydrogen on the faces, the levels depend on which of several nearly tied arrangements is lowest. In 33 of our first 94 watered films with several forms, those within 0.1 eV of each other differed by over 0.5 eV in the vacuum's step, and by up to 1.9 eV, or 30% of an ionisation energy. One-shot gaps are wider than self-consistent ones by 10% in TiO2, 32% in CeO2, and within 5% of them in our other compounds that had both."], "members": [{"member": "n = 1", "r²SCAN+rVV10": 7.03, "one-shot HSE06": 7.77, "HSE06": 7.76}, {"member": "n = 2", "r²SCAN+rVV10": 5.84, "one-shot HSE06": 6.57, "HSE06": 6.48}], "agreement": {"margin": 0.05, "all methods": {"on_each_member's_sign": {"agree": 2, "disagree": 0}, "on_each_pair's_order": {"agree": 1, "disagree": 0}}, "one-shot HSE06 against r²SCAN+rVV10": {"on_each_member's_sign": {"agree": 2, "disagree": 0}, "on_each_pair's_order": {"agree": 1, "disagree": 0}, "mean_difference": 0.735, "mean_absolute_difference_as_percent_of_the_mean_size": 11.4, "mean_absolute_difference_in_changes_between_members_as_percent_of_their_mean_size": 0.8}, "HSE06 against r²SCAN+rVV10": {"on_each_member's_sign": {"agree": 2, "disagree": 0}, "on_each_pair's_order": {"agree": 1, "disagree": 0}, "mean_difference": 0.685, "mean_absolute_difference_as_percent_of_the_mean_size": 10.6, "mean_absolute_difference_in_changes_between_members_as_percent_of_their_mean_size": 7.6}}}, {"quantity": "the energy of the change from the bare film, against free NH3 and H2O at 0 K, in eV for each (O replaced by NH)", "methods_and_checks": ["Single points, in VASP unless another code is named, on r²SCAN+rVV10 structures that the learned potential PET-MAD searched, at 0 K with static nuclei. One-shot HSE06 is HSE06's energy and levels on r²SCAN+rVV10's orbitals, without self-consistency. It hasn't been checked against measurements. A search with twice the effort, from another seed, found a lower form, by over 0.02 J/m², in 3 of 34 films with an ending or moved ions that keep their phase. The largest gain was 0.09 J/m², or 8% of their mean surface energy. The records give the forms so found, but a film with no such start may have missed as much."], "members": [{"member": "n = 1", "r²SCAN+rVV10": 1.124, "r²SCAN": 1.161, "PBEsol": 1.08, "LDA": 1.051, "one-shot HSE06": 1.092, "HSE06": 1.093}, {"member": "n = 2", "r²SCAN+rVV10": 1.059, "r²SCAN": 1.1, "PBEsol": 0.957, "LDA": 0.934, "one-shot HSE06": 0.996, "HSE06": 0.996}], "agreement": {"margin": 0.03, "all methods": {"on_each_member's_sign": {"agree": 2, "disagree": 0}, "on_each_pair's_order": {"agree": 1, "disagree": 0}}, "r²SCAN against r²SCAN+rVV10": {"on_each_member's_sign": {"agree": 2, "disagree": 0}, "on_each_pair's_order": {"agree": 1, "disagree": 0}, "mean_difference": 0.039, "mean_absolute_difference_as_percent_of_the_mean_size": 3.6, "mean_absolute_difference_in_changes_between_members_as_percent_of_their_mean_size": 6.2}, "PBEsol against r²SCAN+rVV10": {"on_each_member's_sign": {"agree": 2, "disagree": 0}, "on_each_pair's_order": {"agree": 1, "disagree": 0}, "mean_difference": -0.073, "mean_absolute_difference_as_percent_of_the_mean_size": 6.7, "mean_absolute_difference_in_changes_between_members_as_percent_of_their_mean_size": 89.2}, "LDA against r²SCAN+rVV10": {"on_each_member's_sign": {"agree": 2, "disagree": 0}, "on_each_pair's_order": {"agree": 1, "disagree": 0}, "mean_difference": -0.099, "mean_absolute_difference_as_percent_of_the_mean_size": 9.1, "mean_absolute_difference_in_changes_between_members_as_percent_of_their_mean_size": 80.0}, "one-shot HSE06 against r²SCAN+rVV10": {"on_each_member's_sign": {"agree": 2, "disagree": 0}, "on_each_pair's_order": {"agree": 1, "disagree": 0}, "mean_difference": -0.0475, "mean_absolute_difference_as_percent_of_the_mean_size": 4.4, "mean_absolute_difference_in_changes_between_members_as_percent_of_their_mean_size": 47.7}, "HSE06 against r²SCAN+rVV10": {"on_each_member's_sign": {"agree": 2, "disagree": 0}, "on_each_pair's_order": {"agree": 1, "disagree": 0}, "mean_difference": -0.047, "mean_absolute_difference_as_percent_of_the_mean_size": 4.3, "mean_absolute_difference_in_changes_between_members_as_percent_of_their_mean_size": 49.2}}}, {"quantity": "the mean surface stress, in N/m", "methods_and_checks": ["Single points, in VASP unless another code is named, on r²SCAN+rVV10 structures that the learned potential PET-MAD searched, at 0 K with static nuclei. One-shot HSE06 is HSE06's energy and levels on r²SCAN+rVV10's orbitals, without self-consistency. It hasn't been checked against measurements. A search with twice the effort, from another seed, found a lower form, by over 0.02 J/m², in 3 of 34 films with an ending or moved ions that keep their phase. The largest gain was 0.09 J/m², or 8% of their mean surface energy. The records give the forms so found, but a film with no such start may have missed as much."], "members": [{"member": "n = 1", "r²SCAN+rVV10": 2.21}, {"member": "n = 2", "r²SCAN+rVV10": -0.16}]}]}